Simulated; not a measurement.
{"formula": "Ba4AgTlI2", "space_group": "P2/m", "property": "plasma frequency and Fermi velocity", "method": {"name": "r²SCAN+rVV10", "program": "The DFT code and BoltzTraP2 26.3.1", "known_error": "In our tests on 28 metals, its plasma frequencies missed the measured ones by 13% in the median and were mostly too high, most of all in the magnets Fe and FeSn, at 1.7 and 2.6 times the measured."}, "notes": ["BoltzTraP2 interpolated the bands from 448 irreducible k-points. The sums over the Fermi surface are at 300 K, without spin–orbit coupling. The plasma frequency is Drude's, unscreened. All electrons are taken to have one mean free path λ, which isn't calculated. Correlations that make electrons heavier are left out.", "These are the figures of the magnetic order that is given, and can change much with that order."], "caution": "The crystal's structure or ground state is in some doubt; see the notes after the results.", "values": {"plasma_frequency_eV": 1.65, "rms_fermi_velocity_1e5_m_per_s": 2.98, "resistivity_times_mean_free_path_1e-16_ohm_m2": 58.4, "lowest_plasma_frequency_eV": 0.97, "highest_plasma_frequency_eV": 2.14, "resistivity_times_mean_free_path_along_best_axis_1e-16_ohm_m2": 40.6, "resistivity_times_mean_free_path_along_worst_axis_1e-16_ohm_m2": 117, "spin_polarisation_of_current_percent": 11}, "structure": {"cell": {"a": 8.313, "b": 4.736, "c": 9.273, "beta": 107.01}, "sites": [["Ba", "2m", 0.252, 0, 0.7695], ["Ba", "2n", 0.2405, 0.5, 0.2235], ["Ag", "1a", 0, 0, 0], ["Tl", "1e", 0.5, 0.5, 0], ["I", "1f", 0, 0.5, 0.5], ["I", "1g", 0.5, 0, 0.5]], "relaxed_in": "r²SCAN+rVV10", "starting_structure": "a calculated one from the Alexandria database"}, "ground_state": {"method": "r²SCAN+rVV10", "program": "dft", "energy_above_hull_meV_per_atom": 61, "magnetic_order": "ferromagnetic", "kind_of_order_is_decided_in_this_method": false}, "notes_on_the_results": {"notes": ["The plasma frequency is 2.14 eV along b, 1.64 at 7° from a and 0.97 at 7° from the normal to the ab plane, with a root mean square of 1.65.", "The resistivity times λ is 40.6 × 10⁻¹⁶ Ω m² along b, 55.1 at 8° from a and 117 at 8° from the normal to the ab plane, with a harmonic mean of 58.4.", "The mean plasma frequency is 1.23 eV for the majority spin and 1.10 eV for the minority spin, which add in squares. In these sums the two spins have 0.38 and 0.14 states per eV and atom, with root-mean-square velocities of 2.59 and 3.85 × 10⁵ m/s. With one relaxation time, the current's spin polarisation is 11%, in favour of the majority spin.", "The remaining notes are on the crystal's structure and ground state.", "The magnetic order is undecided, since no order with opposed spins was tried. DFT often gives a metal weak moments that the real one lacks, so this one's may not be real."]}, "run_times": {"this_property": ["r²SCAN+rVV10 single point with band energies, 5 runs (8 atoms, 270 k-points, spin-polarised): from 63 s (bands at 172 k-points) to 89 s (bands at 448 k-points) on 16 vCPUs (Intel Xeon), summing to 6.2 min.", "BoltzTraP2, band interpolation and Boltzmann transport, 3 runs (8 atoms, 9 bands): from 5 s (64 irreducible k-points) to 6 s (448 irreducible k-points) on 4 vCPUs (AMD EPYC), summing to 16 s.", "Together these used 99 vCPU-minutes."]}}